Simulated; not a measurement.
{"formula": "Zn6Sb", "space_group": "P4/mmm", "property": "optical response and colour of a metal", "method": {"name": "r²SCAN", "program": "dft", "known_error": "In our tests on 21 metals, its reflectance near 633 nm missed the measured one by 4 percentage points in the median, but by 19 to 28 in copper, TiN and AuAl₂, and in an earlier test by 38 in VN."}, "notes": ["The spectrum is that of independent particles, without local fields or spin–orbit coupling. The free electrons' damping isn't calculated, but taken as 0.1 eV. The transitions between bands are smeared by 0.1 eV, and their lifetimes, which would smooth peaks and dips, are left out.", "A reflectance is a flat surface's at normal incidence, and the colour is that of its mirror reflection in daylight. They and ε are means over polarisations. The film is free-standing and has that mean ε, and the sunlight is AM1.5G. The sphere is far smaller than the wavelength, and a value for a range is a mean over photon energy. The dip is the lowest clear local minimum from 390 to 750 nm, and its place is only rough.", "The lowest plasmon is taken as the first energy at which ε₁ rises through zero with an ε₂ under 2, or under 5 if that zero is sharp. The strongest peak of energy loss can lie far higher. Over 8 eV ε₁ often grazes zero, so the plasmon can be many eV wide, and another zero could have counted. Its energy hasn't been tested against measurement."], "structure": {"cell": {"a": 3.991, "c": 7.62}, "sites": [["Zn", "1a", 0, 0, 0], ["Zn", "1c", 0.5, 0.5, 0], ["Zn", "4i", 0, 0.5, 0.236], ["Sb", "1b", 0, 0, 0.5]], "relaxed_in": "r²SCAN", "starting_structure": "a calculated one from the Alexandria database"}, "values": {"unscreened_plasma_energy_of_free_electrons_eV": 8.37, "least_unscreened_plasma_energy_over_polarisations_eV": 8.17, "polarisation_of_plasmon_and_onset": "none, as they are those of the mean ε", "lowest_plasmon_eV": 12.93, "interband_onset_eV": null, "reflectance_percent": {"450 nm": 66, "550 nm": 70, "633 nm": 77, "650 nm": 77}, "permittivity_at_633_nm": {"ε1": -24, "ε2": 18}, "dip_in_reflectance": {"wavelength_nm": 460, "reflectance_percent": 65}, "interband_ε2": {"0.5 eV": 81, "0.75 eV": 96, "1 eV": 44, "1.25 eV": 26, "1.5 eV": 23, "2 eV": 16, "3 eV": 17, "5 eV": 2.8}, "plasmonic_quality_−ε1/ε2_at_633_nm": 1.3, "colour_CIELAB": {"L*": 88, "a*": 4, "b*": 4, "C*": 5}, "sunlight_absorbed_by_an_opaque_piece_percent": 20, "daylight_through_a_10_nm_film_percent": 22, "width_of_hyperbolic_range_eV": 0.0, "absorption_of_a_small_sphere_in_water_um2_per_um3": {"400 to 700 nm": 11, "700 to 1350 nm": 2.0}, "mean_interband_ε2_from_800_to_2500_nm": 53}, "ground_state": {"method": "r²SCAN", "program": "dft", "energy_above_hull_meV_per_atom": 93, "magnetic_order": "none"}, "notes_on_the_results": {"notes": ["The free electrons' plasma energy is 8.37 eV (8.2 across c and 8.8 along c). With the transitions between bands, the lowest plasmon lies at 12.93 eV, where the mean ε₁ rises through zero and ε₂, with the free electrons' part, is 0.61.", "Up to 8 eV, the mean ε₂ of the transitions between bands has a local peak of 18 at 2.9 eV. It is already over 1 at 0.3 eV, the lowest energy that is looked at, so no onset is given. A clear window, in which it stays under 1 just above the plasmon, is looked for only where the plasmon lies under 5 eV.", "At 633 nm, by axis, ε is −15 + 17i across c and −41 + 20i along c. Depending on the polarisation, it reflects 72% across c and 88% along c, a contrast of 16 points.", "Between 0.5 and 5 eV, a small sphere of it in water absorbs with its most prominent peak at 2.60 eV, where its cross-section for each volume is 14 μm² per μm³ and ε is −4.0 + 16i for the polarisation that absorbs most. By 5 eV that cross-section has risen further, to 84. The sphere's plasmon needs ε₁ near −3.5 and a small ε₂."]}, "run_times": {"this_property": ["r²SCAN single point with independent-particle optics (7 atoms, 486 k-points, 83 bands, k·p interpolation between the k-points): 80 s on 4 vCPUs (AMD EPYC)."]}}